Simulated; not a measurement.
{"formula": "Ba2Pd3AgIn4", "space_group": "P-4m2", "property": "optical response and colour of a metal", "method": {"name": "r²SCAN", "program": "dft", "known_error": "In our tests on 21 metals, its reflectance near 633 nm missed the measured one by 4 percentage points in the median, but by 19 to 28 in copper, TiN and AuAl₂, and in an earlier test by 38 in VN."}, "notes": ["The spectrum is that of independent particles, without local fields or spin–orbit coupling. The free electrons' damping isn't calculated, but taken as 0.1 eV. The transitions between bands are smeared by 0.1 eV, and their lifetimes, which would smooth peaks and dips, are left out.", "A reflectance is a flat surface's at normal incidence, and the colour is that of its mirror reflection in daylight. They and ε are means over polarisations. The film is free-standing and has that mean ε, and the sunlight is AM1.5G. The sphere is far smaller than the wavelength, and a value for a range is a mean over photon energy.", "The lowest plasmon is taken as the first energy at which ε₁ rises through zero with an ε₂ under 2, or under 5 if that zero is sharp. The strongest peak of energy loss can lie far higher. Over 8 eV ε₁ often grazes zero, so the plasmon can be many eV wide, and another zero could have counted. Its energy hasn't been tested against measurement."], "values": {"unscreened_plasma_energy_of_free_electrons_eV": 4.05, "least_unscreened_plasma_energy_over_polarisations_eV": 3.4, "polarisation_of_plasmon_and_onset": "across c", "lowest_plasmon_eV": 9.98, "interband_onset_eV": null, "reflectance_percent": {"450 nm": 45, "550 nm": 71, "633 nm": 70, "650 nm": 70}, "permittivity_at_633_nm": {"ε1": -13, "ε2": 13}, "interband_ε2": {"0.5 eV": 68, "0.75 eV": 39, "1 eV": 30, "1.25 eV": 31, "1.5 eV": 22, "2 eV": 12, "3 eV": 6.1, "5 eV": 4.6}, "plasmonic_quality_−ε1/ε2_at_633_nm": 0.97, "colour_CIELAB": {"L*": 86, "a*": -6, "b*": 19, "C*": 20}, "sunlight_absorbed_by_an_opaque_piece_percent": 33, "daylight_through_a_10_nm_film_percent": 40, "width_of_hyperbolic_range_eV": 0.0, "absorption_of_a_small_sphere_in_water_um2_per_um3": {"400 to 700 nm": 33, "700 to 1350 nm": 4.8}, "mean_interband_ε2_from_800_to_2500_nm": 35}, "structure": {"cell": {"a": 4.899, "c": 10.514}, "sites": [["Ba", "2g", 0, 0.5, 0.2414], ["Pd", "1a", 0, 0, 0], ["Pd", "2g", 0, 0.5, 0.6203], ["Ag", "1b", 0.5, 0.5, 0], ["In", "1c", 0.5, 0.5, 0.5], ["In", "1d", 0, 0, 0.5], ["In", "2g", 0, 0.5, 0.8777]], "relaxed_in": "r²SCAN", "starting_structure": "a calculated one from the Alexandria database"}, "ground_state": {"method": "r²SCAN", "program": "dft", "energy_above_hull_meV_per_atom": 28, "magnetic_order": "none"}, "notes_on_the_results": {"notes": ["The free electrons' plasma energy is 4.05 eV (4.3 across c and 3.4 along c). The plasmon is given for light polarised across c, where the crystal conducts best. With the transitions between bands, the lowest plasmon lies at 9.98 eV, where that polarisation's ε₁ rises through zero and ε₂, with the free electrons' part, is 1.2.", "For light polarised across c, the ε₂ of the transitions between bands is already over 1 at 0.3 eV, the lowest energy that is looked at, so no onset is given. A clear window, in which it stays under 1 just above the plasmon, is looked for only where the plasmon lies under 5 eV.", "At 633 nm, depending on the polarisation, it reflects 72% across c and 66% along c, a contrast of 6 points.", "The absorption of a small sphere of it in water has no strong, clear peak between 0.5 and 5 eV, but rises to 81 μm² per μm³ by 5 eV. The sphere's plasmon needs ε₁ near −3.5 and a small ε₂.", "From 5.25 eV to 5.75 eV, ε₁ is negative for one polarisation and positive for another, and that is the widest of several such stretches. But to count as hyperbolic it has to be larger in size than ε₂ in both, and no such range is 0.05 eV wide. Within that stretch it comes nearest at 5.40 eV, where ε is −0.66 + 4.4i across c and 0.21 + 4.0i along c."]}, "run_times": {"this_property": ["r²SCAN single point with independent-particle optics (10 atoms, 256 k-points, 128-point k-mesh for the optics, 171 bands, k·p interpolation between the k-points): 2.6 min on 4 vCPUs (AMD EPYC)."]}}